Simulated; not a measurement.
{"formula": "C14H12N4O2S", "space_group": "P-1", "property": "relaxed structure and formation energy", "method": {"name": "r²SCAN+rVV10", "program": "dft", "known_error": "On molecular and organic crystals with hydrogen in our tests, none with a Hubbard U, it put 14 formation energies 0.1 eV per atom below their measured enthalpies, and made volumes 5% too small, on average. Its competing phases and elements may have used any of our builds. Put on one zero, their energies agreed within 0.13 meV per atom in nine of ten, but about one magnetic run in fifty ended in another state."}, "notes": ["The hull is built from a list of measured and predicted phases of these elements, in the same method. Most of those were relaxed by a learned potential and then loosely by DFT, which in a few left the potential's cell as it was.", "The formation energy leaves out zero-point energy, which matters with so much hydrogen, and in our tests those of compounds rich in N–H bonds lay 0.06 to 0.19 eV per atom below their measured enthalpies.", "The cohesive energy is relative to free atoms, and not to free molecules.", "An organic compound can lie far above the hull and still keep, since its bonds change only over high barriers.", "The groups are judged by their atoms' distances, and leave out bonds to metals.", "A label such as C1 counts that element's sites, in the structure's order.", "The formation energy is relative to graphite, H₂ molecules, O₂ molecules, N₂ molecules and orthorhombic S₈.", "Our list of phases has no other structure of this formula, so none was compared.", "In a crystal of molecules, the gap in r²SCAN+rVV10 was typically 35 to 45% narrower than by G₀W₀ in our tests."], "values": {"formation_energy_eV_per_atom": -0.075, "energy_above_hull_meV_per_atom": 265, "cohesive_energy_eV_per_atom": 5.04, "band_gap_eV": 2.72, "gap_is_direct": false, "least_direct_gap_eV": 2.74, "density_g_per_cm3": 1.53, "volume_Å3_per_atom": 9.86, "magnetic_order": "none", "covalent_groups_of_non_metals_per_formula_unit": {"C14H12N4O2S": 1}, "dimensions_of_bonding": 0, "is_polar": false, "nearest_neighbours_Å": {"H–O": 0.99, "H–N": 1.03, "C–H": 1.08, "C–O": 1.24, "C–N": 1.3, "N–N": 1.36, "C–C": 1.37, "C–S": 1.71}, "neighbours": {"C1": "2 C at 1.37 and 1.49 Å (127° apart) and 1 S at 1.72 Å", "C2, C6, C9, C11, C12 and C13": "1 H at 1.08 to 1.09 Å and 2 C at 1.37 to 1.42 Å (C–C–C 113 to 121°)", "C3": "2 N at 1.30 and 1.38 Å and 1 C at 1.48 Å", "C4": "2 H at 1.10 Å (106° apart) and 2 C at 1.48 and 1.49 Å (C–C–C 115°)", "C5": "1 H at 1.09 Å, 1 N at 1.30 Å and 1 C at 1.44 Å (N–C–C 120°)", "C7": "1 H at 1.08 Å, 1 C at 1.37 Å and 1 S at 1.71 Å (C–C–S 111°)", "C8": "1 O at 1.24 Å and 2 N at 1.35 and 1.40 Å", "C10": "3 C (1 at 1.40, 1 at 1.42 and 1 at 1.44 Å)", "C14": "1 O at 1.35 Å and 2 C at 1.39 and 1.42 Å", "H1, H2, H3, H4, H5, H6, H7, H8, H9 and H12": "1 C at 1.08 to 1.10 Å", "H10": "1 O at 0.99 Å, facing 1 N at 1.72 Å (O–H···N 147°)", "H11": "1 N at 1.03 Å, facing 1 O at 1.74 Å (N–H···O 173°)", "O1": "1 C at 1.24 Å", "O2": "1 H at 0.99 Å and 1 C at 1.35 Å", "N1": "1 N at 1.36 Å and 2 C at 1.38 and 1.40 Å", "N2 and N3": "1 C at 1.30 Å and 1 N at 1.36 to 1.37 Å (C–N–N 105 to 120°)", "N4": "1 H at 1.03 Å, 1 C at 1.35 Å and 1 N at 1.37 Å (C–N–N 113°)", "S": "2 C at 1.71 and 1.72 Å (92° apart)"}, "lowest_mixture_of_other_formulas": [{"formula": "C", "share_of_atoms": 0.384}, {"formula": "NH4CH2O2N", "space_group": "Ibam", "share_of_atoms": 0.333, "formation_energy_eV_per_atom": -0.731, "structure_is_from": "the Materials Project"}, {"formula": "(NH4)2S", "space_group": "Fm-3m", "share_of_atoms": 0.194, "formation_energy_eV_per_atom": -0.377, "structure_is_from": "OQMD"}, {"formula": "C3H6N6", "space_group": "P2_1/c", "share_of_atoms": 0.051, "formation_energy_eV_per_atom": -0.23}, {"formula": "(NH4)2S5", "space_group": "P2_1/c", "share_of_atoms": 0.038, "formation_energy_eV_per_atom": -0.3, "structure_is_from": "the Materials Project"}], "energy_above_that_mixture_meV_per_atom": 265}, "structure": {"cell": {"a": 5.538, "b": 8.955, "c": 13.981, "alpha": 75.69, "beta": 84.12, "gamma": 75.97}, "sites": [["C", "2i", 0.0305, 0.3455, 0.1341], ["C", "2i", 0.0562, 0.1643, 0.0376], ["C", "2i", 0.0525, 0.5466, 0.7135], ["C", "2i", 0.1075, 0.4378, 0.1962], ["C", "2i", 0.1348, 0.7599, 0.3604], ["C", "2i", 0.1753, 0.2169, 0.1037], ["C", "2i", 0.1799, 0.7467, 0.9815], ["C", "2i", 0.2128, 0.4498, 0.5813], ["C", "2i", 0.3109, 0.9746, 0.382], ["C", "2i", 0.3146, 0.8568, 0.3313], ["C", "2i", 0.331, 0.067, 0.7693], ["C", "2i", 0.339, 0.952, 0.7176], ["C", "2i", 0.4807, 0.07, 0.3582], ["C", "2i", 0.4964, 0.8378, 0.2535], ["H", "2i", -0.0018, 0.7827, 0.4196], ["H", "2i", 0.1097, 0.5576, 0.1527], ["H", "2i", 0.1432, 0.0651, 0.0053], ["H", "2i", 0.1709, 0.989, 0.4413], ["H", "2i", 0.1913, 0.0847, 0.8281], ["H", "2i", 0.3001, 0.3826, 0.217], ["H", "2i", 0.2048, 0.8779, 0.7364], ["H", "2i", 0.315, 0.76, 0.0277], ["H", "2i", 0.3624, 0.1635, 0.1279], ["H", "2i", 0.38, 0.6691, 0.2294], ["H", "2i", 0.4763, 0.5946, 0.555], ["H", "2i", 0.4745, 0.1602, 0.3982], ["O", "2i", 0.2564, 0.3733, 0.5165], ["O", "2i", 0.509, 0.7292, 0.2004], ["N", "2i", 0.0345, 0.4404, 0.6596], ["N", "2i", 0.1388, 0.649, 0.3154], ["N", "2i", 0.2263, 0.6212, 0.676], ["N", "2i", 0.3214, 0.5627, 0.5945], ["S", "2i", 0.2546, 0.5981, 0.919]], "relaxed_in": "r²SCAN+rVV10", "before_relaxation": {"source": "a measured one from the Crystallography Open Database", "space_group": "P-1", "cell": {"a": 5.588, "b": 9.217, "c": 14.3, "alpha": 77.53, "beta": 84.18, "gamma": 77.29}, "sites": [["C", "2i", 0.0104, 0.3523, 0.1333], ["C", "2i", 0.0309, 0.1708, 0.0437], ["C", "2i", 0.0716, 0.5383, 0.7166], ["C", "2i", 0.0833, 0.4489, 0.1941], ["C", "2i", 0.1235, 0.7573, 0.3597], ["C", "2i", 0.1494, 0.2264, 0.1076], ["C", "2i", 0.1896, 0.7445, 0.977], ["C", "2i", 0.2204, 0.4497, 0.5832], ["C", "2i", 0.2948, 0.9684, 0.3845], ["C", "2i", 0.2993, 0.8558, 0.3325], ["C", "2i", 0.3649, 0.0578, 0.7662], ["C", "2i", 0.3758, 0.9487, 0.7127], ["C", "2i", 0.4574, 0.0638, 0.3626], ["C", "2i", 0.4709, 0.8453, 0.2548], ["H", "2i", 0.0102, 0.7704, 0.4111], ["H", "2i", 0.0783, 0.55, 0.1558], ["H", "2i", 0.0999, 0.0846, 0.0189], ["H", "2i", 0.1786, 0.9787, 0.4352], ["H", "2i", 0.247, 0.0664, 0.8166], ["H", "2i", 0.2519, 0.4068, 0.2109], ["H", "2i", 0.2673, 0.8826, 0.7284], ["H", "2i", 0.2918, 0.7645, 0.018], ["H", "2i", 0.305, 0.1812, 0.1293], ["H", "2i", 0.3811, 0.6913, 0.2183], ["H", "2i", 0.4422, 0.5924, 0.5596], ["H", "2i", 0.4536, 0.1367, 0.399], ["O", "2i", 0.2576, 0.3796, 0.5176], ["O", "2i", 0.4868, 0.7418, 0.1996], ["N", "2i", 0.0501, 0.4379, 0.6613], ["N", "2i", 0.1228, 0.6525, 0.3139], ["N", "2i", 0.2404, 0.613, 0.6809], ["N", "2i", 0.3287, 0.5591, 0.598], ["S", "2i", 0.2636, 0.5961, 0.9202]]}}, "measured": ["Measured at an unlisted temperature: a = 5.588 Å, b = 9.217 Å, c = 14.300 Å, α = 77.53°, β = 84.18° and γ = 77.29° (Acta Crystallographica E, 2006; COD 2209226). The relaxed volume is 7.0% smaller. In the measured cell, the relaxed fractional coordinates put every atom but H within 0.21 Å of its measured place, and every H within 0.37 Å. A measured place of H is often rough, above all where it was found with X-rays, which hardly see H and put it too near the atom that it is bonded to."], "notes_on_the_results": {"notes": ["DFT reaches this structure both by itself and after a learned potential has taken the relaxation's first steps. No distortion of lower symmetry was looked for, except any that an order of spins or orbitals brings, so the crystal may be unstable against one.", "Its volume ends 7% smaller than in the measured structure from which it began. The calculation leaves out thermal and zero-point expansion.", "The strongest bonds, judged by their lengths, form separate C₁₄H₁₂O₂N₄S groups, and the shortest contact between those is H–O at 1.74 Å. Between atoms other than H it is O–N at 2.77 Å.", "No moments survive from a start with parallel spins.", "The band gap is indirect, from the zone-boundary point k = (0.5, 0.5, 0.5) to the zone-boundary point k = (0.5, 0, 0.5). The least direct gap lies at the zone-boundary point k = (0.5, 0, 0.5). Here k is in the reciprocal axes of the conventional cell."]}, "run_times": {"relaxation_and_ground_state": ["The learned potential PET-MAD, first guess at the structure, which DFT may not use (66 atoms): 27 s on 4 vCPUs (Intel Xeon).", "r²SCAN+rVV10 single point, 2 runs (66 atoms, 16 k-points, spin-polarised): 25 to 32 s each on 16 vCPUs (Intel Xeon).", "r²SCAN+rVV10 relaxation, 5 runs (66 atoms): from 15 s (72 k-points, 2 steps) to 72 s (16 k-points, 15 steps) on 16 vCPUs, summing to 2.8 min.", "r²SCAN+rVV10 single point with band energies, 2 runs (66 atoms, 24 k-points): 13 s (bands at 68 k-points) and 34 s (bands at 81 k-points) on 16 vCPUs.", "Together these used 75 vCPU-minutes."]}}